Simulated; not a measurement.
{"formula": "AlTi3N2", "space_group": "P6_3/mmc", "property": "relaxed structure and formation energy", "method": {"name": "r²SCAN", "program": "dft", "known_error": "On compounds other than oxides and halides in our tests, it missed measured formation enthalpies by 0.06 eV per atom and volumes by 1.6% on average. Its competing phases and elements may have used any of our builds. Put on one zero, their energies agreed within 0.13 meV per atom in nine of ten, but about one magnetic run in fifty ended in another state."}, "notes": ["A learned potential took the relaxation's first steps, and DFT finished it. No distortion of lower symmetry was looked for, except any that an order of spins or orbitals brings, so the crystal may be unstable against one.", "The hull is built from a list of measured and predicted phases of these elements, in the same method. Most of those were relaxed by a learned potential and then loosely by DFT, which in a few left the potential's cell as it was.", "In our tests the cohesive energies of 22 transition metals missed by 0.4 eV per atom on average, and a compound carries its elements' errors in proportion.", "The states at the Fermi level are averaged over about 0.1 eV.", "A label such as Ti1 counts that element's sites, in the structure's order.", "The formation energy is relative to fcc Al, ω-Ti (lower in r²SCAN than its usual form) and N₂ molecules.", "Our list of phases has no other structure of this formula, so none was compared."], "values": {"formation_energy_eV_per_atom": -1.507, "energy_above_hull_meV_per_atom": 15, "cohesive_energy_eV_per_atom": 6.04, "band_gap_eV": 0.0, "states_at_fermi_level_per_eV_per_atom": 0.5, "unenhanced_sommerfeld_coefficient_mJ_per_K2_per_mol_of_atoms": 1.18, "density_g_per_cm3": 4.64, "volume_Å3_per_atom": 11.85, "magnetic_order": "none", "dimensions_of_bonding": 3, "is_polar": false, "nearest_neighbours_Å": {"Ti–N": 2.07, "Al–Ti": 2.82}, "neighbours": {"Al": "6 Ti at 2.82 Å and 6 Al at 2.98 Å [anticuboctahedron]", "Ti1": "6 N at 2.12 Å and 12 Ti (6 at 2.95 and 6 at 2.98 Å) [TiN₆ octahedron]", "Ti2": "3 N at 2.07 Å, 3 Al at 2.82 Å and 9 Ti (3 at 2.95 and 6 at 2.98 Å)", "N": "6 Ti (3 at 2.07 and 3 at 2.12 Å) [NTi₆ octahedron]"}, "lowest_mixture_of_other_formulas": [{"formula": "AlTi4N3", "space_group": "P6_3/mmc", "share_of_atoms": 0.667, "formation_energy_eV_per_atom": -1.639, "structure_is_from": "the Materials Project"}, {"formula": "Ti2AlN", "space_group": "P6_3/mmc", "share_of_atoms": 0.333, "formation_energy_eV_per_atom": -1.288, "structure_is_from": "the Materials Project"}], "energy_above_that_mixture_meV_per_atom": 15}, "structure": {"cell": {"a": 2.981, "c": 18.476}, "sites": [["Al", "2b", 0, 0, 0.25], ["Ti", "2a", 0, 0, 0], ["Ti", "4f", "1/3", "2/3", 0.1294], ["N", "4f", "1/3", "2/3", 0.5673]], "relaxed_in": "r²SCAN", "before_relaxation": {"source": "a calculated one, made by putting other elements into a structure from the Materials Project or the Crystallography Open Database and relaxing it with the learned potential PET-OMat", "space_group": "P6_3/mmc", "cell": {"a": 3.015, "c": 18.369}, "sites": [["Al", "2b", 0, 0, 0.25], ["Ti", "2a", 0, 0, 0], ["Ti", "4f", "1/3", "2/3", 0.1289], ["N", "4f", "1/3", "2/3", 0.5678]]}}, "notes_on_the_results": {"notes": ["Through its 6 N, Ti1 shares edges with 12 Ti, and corners with 6 Ti (Ti–N–Ti 178°). Through its 3 N, Ti2 shares edges with 3 Ti, and corners with 9 Ti (Ti–N–Ti 92 to 178°). That count leaves out Al.", "The relaxed crystal is itself among the listed phases, one from OQMD.", "No lower state came from starting with parallel or opposed spins."]}, "run_times": {"relaxation_and_ground_state": ["The learned potential PET-MAD, first guess at the structure, which DFT may not use (12 atoms): 13 s on 4 vCPUs (Intel Xeon).", "r²SCAN single point, 9 runs (12 atoms): from 5 s (288 k-points, light settings) to 18 s (288 k-points, spin-polarised, light settings) on 4 vCPUs (AMD EPYC), summing to 1.8 min.", "r²SCAN single point, 2 runs (24 atoms, 144 k-points, spin-polarised, light settings): 17 to 18 s each on 16 vCPUs (AMD EPYC).", "r²SCAN relaxation (12 atoms, 294 k-points, 6 steps): 16 s on 4 vCPUs (AMD EPYC).", "r²SCAN single point with band energies (12 atoms, 507 k-points, bands at 162 k-points): 8 s on 16 vCPUs (AMD EPYC).", "Together these used 21 vCPU-minutes."]}}